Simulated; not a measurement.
{"formula": "C2H6O2", "space_group": "P2_12_12_1", "property": "point defect", "of": {"defect": "O vacancy", "site": ["O", "4a", 0.0054, 0.649, 0.894]}, "method": {"name": "HSE06 supercell at one k-point, with the atoms held where r²SCAN+rVV10 left them after a search in PBEsol, and corrected for its size", "program": "VASP 6.6.1, with our DFT code for the band gap and the permittivities, and pydefect 0.10.1 for the correction", "known_error": "Seven anion vacancies' levels were 0.5 eV from measured ones on average."}, "notes": ["Only the nearest neighbours are listed, so longer bonds may be left out.", "The remaining notes are on the crystal's structure and ground state.", "In a crystal of molecules, the gap in r²SCAN+rVV10 was typically 35 to 45% narrower than by G₀W₀ in our tests."], "caution": "Some of these results are doubtful; see the notes after them.", "structure": {"cell": {"a": 4.803, "b": 6.724, "c": 9.124}, "sites": [["C", "4a", 0.0257, -0.0099, 0.3712], ["C", "4a", 0.1009, 0.9786, 0.5315], ["H", "4a", 0.0122, 0.8437, 0.5798], ["H", "4a", 0.0934, 0.6014, 0.8026], ["H", "4a", 0.1069, 0.8591, 0.3144], ["H", "4a", 0.122, 0.1219, 0.3224], ["H", "4a", 0.1612, 0.3726, 0.6228], ["H", "4a", 0.1717, 0.0289, 0.0421], ["O", "4a", 0.0054, 0.649, 0.894], ["O", "4a", 0.2318, 0.5056, 0.6502]], "relaxed_in": "r²SCAN+rVV10", "starting_structure": "a measured one from the Crystallography Open Database"}, "values": {"host_band_gap_eV": 7.44, "stable_charges": [2, 0], "transition_levels": [{"charges": "+2/0", "above_valence_band_eV": 1.53, "below_conduction_band_eV": 5.91}]}, "ground_state": {"method": "r²SCAN+rVV10", "program": "our DFT code", "energy_above_hull_meV_per_atom": 157, "magnetic_order": "none"}, "notes_on_the_results": {"notes": ["Charges from +2 to −2 were calculated, in a supercell of 160 atoms whose images lie 11.3 Å apart. There, at one mean-value k-point, away from Γ, VASP relaxed ten defect structures with PBEsol, and then, with r²SCAN+rVV10, the best at each charge that the defect held. A relaxation stops, often at its first step in the second functional, once it is predicted to gain under 4 meV more in the first or 8 meV in the second, and that gain is counted. One that runs out of steps may have up to 50 meV left. The size correction (after Kumagai and Oba) uses a static permittivity of 2.9 to 3.4 by axis. Of two sites it is on the one that is lowest at a charge of 0, by 0.02 eV in PBEsol. Its other charges were started only there, and on another site its levels may differ.", "VASP then ran HSE06 on four of the defect's structures and on the perfect cell, with the atoms held. Those are the states that were stable in r²SCAN or might become so, and the hybrid hasn't tested any other charge. The valence-band top is the perfect cell's highest level, moved by r²SCAN's step from its k-point to the true top, and the gap of 7.4 eV is HSE06's by our DFT code.", "As the Fermi level rises through the gap, the defect's charge goes from +2 to 0. (+2/0) lies 1.53 eV above the valence-band top and 5.91 eV below the conduction-band bottom. It takes more than one electron at once (negative U), and there the charge +1 lies 0.72 eV higher. No negative state was found to be stable in the gap (though the crossing (0/−1) lies only 0.07 eV inside the conduction band).", "Counting from the valence-band top, the study from r²SCAN+rVV10's energies, in the same gap, has (+2/0) at 1.48 eV; (0/−1) at 7.16 eV.", "At a charge of 0, its nearest H (at first 0.99 Å away) moves about 0.45 Å inwards, and one C and one H have formed a bond of 1.09 Å. At a charge of +2, one H atom nearby moves 1.1 Å, and then has 1 O at 0.99 Å, while 8 other H atoms move 0.6 to 1.1 Å, and 12 atoms have between them formed 5 H–O bonds of 0.96 to 1.08 Å and 1 C–H bond of 1.10 Å.", "At a charge of +2, HSE06 leaves a force of 0.8 eV/Å, net of any in the perfect cell, on an atom, so that state might gain up to some tenths of an eV by relaxing.", "HSE06 often makes so wide a gap too narrow, by a few tenths of an eV or, in the widest, by over 2 eV, so levels may lie further from one edge or both than is given, and one just inside the true gap may be missed.", "The remaining notes are on the crystal's structure and ground state.", "Its volume ends 8% smaller than in the measured structure from which it began. The calculation leaves out thermal and zero-point expansion."]}, "run_times": {"this_property": ["Our DFT code, r²SCAN single point (40 atoms, 36 k-points): 8 s on 4 vCPUs (Intel Xeon).", "Our DFT code, r²SCAN single point (40 atoms, 120 k-points): 8 s on 16 vCPUs (AMD EPYC).", "Our DFT code, r²SCAN single point with band energies, 2 runs (40 atoms): 10 s (90 k-points, bands at 4 k-points) and 13 s (36 k-points, bands at 69 k-points) on 16 vCPUs.", "Our DFT code, r²SCAN single point with band energies (40 atoms, 36 k-points, bands at 10 k-points): 17 s on 4 vCPUs (Intel Xeon).", "Our DFT code, HSE06 single point with band energies (40 atoms, 16 k-points, bands at 1 k-point): 62 s on 16 vCPUs (Intel Xeon).", "Our DFT code, r²SCAN DFPT Γ-point phonons, permittivity and Born charges with their ground state (40 atoms, 36 k-points, further k-points of its own for the field's response): 67 s on 16 vCPUs (Intel Xeon).", "pydefect, finite-size charge corrections, 15 runs: 2 to 5 s each on 4 vCPUs, summing to 40 s.", "Its runs, timed or not, include those on the perfect crystal, and the semilocal search for the defect's structures."]}}